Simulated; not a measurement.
{"formula": "Cu5Ga", "space_group": "R32", "property": "plasma frequency and Fermi velocity", "method": {"name": "r²SCAN", "program": "The DFT code and BoltzTraP2 26.3.1", "known_error": "In our tests on 28 metals, its plasma frequencies missed the measured ones by 13% in the median and were mostly too high, most of all in the magnets Fe and FeSn, at 1.7 and 2.6 times the measured."}, "notes": ["BoltzTraP2 interpolated the bands from 344 irreducible k-points. The sums over the Fermi surface are at 300 K, without spin–orbit coupling. The plasma frequency is Drude's, unscreened. All electrons are taken to have one mean free path λ, which isn't calculated. Correlations that make electrons heavier are left out."], "structure": {"cell": {"a": 4.431, "c": 12.585}, "sites": [["Cu", "6c", 0, 0, 0.1665], ["Cu", "9d", 0.6675, 0, 0], ["Ga", "3b", 0, 0, 0.5]], "relaxed_in": "r²SCAN", "starting_structure": "a calculated one, made by putting other elements into a structure from the Materials Project or the Crystallography Open Database and relaxing it with the learned potential PET-OMat"}, "values": {"plasma_frequency_eV": 7.78, "rms_fermi_velocity_1e5_m_per_s": 10.1, "resistivity_times_mean_free_path_1e-16_ohm_m2": 8.65, "lowest_plasma_frequency_eV": 7.46, "highest_plasma_frequency_eV": 8.4, "resistivity_times_mean_free_path_along_best_axis_1e-16_ohm_m2": 7.63, "resistivity_times_mean_free_path_along_worst_axis_1e-16_ohm_m2": 9.26}, "ground_state": {"method": "r²SCAN", "program": "dft", "energy_above_hull_meV_per_atom": 0, "magnetic_order": "none"}, "notes_on_the_results": {"notes": ["The plasma frequency is 7.46 eV in the ab plane and 8.40 along c, with a root mean square of 7.78. On their own k-mesh, these sums have 0.27 states per eV and atom at the Fermi level.", "The resistivity times λ is 9.26 × 10⁻¹⁶ Ω m² in the ab plane and 7.63 along c, with a harmonic mean of 8.65."]}, "run_times": {"this_property": ["r²SCAN single point with band energies, 3 runs (6 atoms, 9×9×9 k-mesh): from 16 s (bands at 146 k-points) to 30 s (bands at 344 k-points) on 4 vCPUs (AMD EPYC), summing to 71 s.", "BoltzTraP2, band interpolation and Boltzmann transport, 2 runs (6 atoms, 4 bands): 9 s (344 irreducible k-points) and 11 s (146 irreducible k-points) on 4 vCPUs (AMD EPYC).", "Together these used 6.1 vCPU-minutes."]}}